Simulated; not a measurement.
{"material": "amorphous In₈₈Si₆Zn₆ oxide", "nominal_atomic_percent": {"In": 35.2, "O": 60.0, "Si": 2.4, "Zn": 2.4}, "how_its_cells_were_made": "The learned potential PET-MAD-S 1.6 cooled 6 melts of about 101 atoms (starting temperature 3000 to 3500 K) at 65 to 210 K/ps, with its pressure corrected to DFT's, to 45% of their starting temperature, and then to 300 K in a few ps. VASP, in r²SCAN+rVV10 without spin, then relaxed each glass's atoms and volume at 0 K. Springs kept the hot anions from pairing. So fast a quench leaves more disorder than a real glass has, and the composition may really crystallise or unmix.", "cell": "Number 5 of 6. One cell's values scatter about the glass's.", "atoms_in_the_cell": {"In": 36, "O": 60, "Si": 2, "Zn": 2}, "structure": {"method": "A learned potential's quench, last relaxed in r²SCAN+rVV10 by our DFT code.", "cubic_cell_side_angstrom": 11.017, "positions_angstrom": {"In": [[0.59, 10.05, 5.66], [4.69, 2.5, 2.55], [3.27, 1.11, 11.01], [3.02, 4.83, 1.03], [0.71, 2.26, 5.1], [7.83, 8.13, 0.65], [10.91, 6.83, 0.92], [2.39, 7.21, 3.61], [6.73, 5.18, 2.93], [6.69, 4.47, 7.8], [0.69, 5.61, 6.63], [0.7, 3.07, 1.75], [1.34, 0.58, 8.46], [6.46, 7.23, 5.23], [6.78, 2.2, 5.27], [8.73, 2.15, 2.77], [11.01, 4.37, 9.46], [6.48, 1.44, 8.8], [2.86, 8.5, 6.72], [9.56, 2.03, 7.55], [6.68, 0.23, 0.68], [5.86, 5.45, 11.02], [3.86, 4.54, 5.32], [5.9, 10.17, 6.13], [8.61, 6.57, 8.72], [8.26, 10.04, 3.48], [3.29, 10.32, 3.41], [10.86, 8.46, 8.98], [2.65, 8.98, 0.01], [0.31, 10.59, 2.44], [8.02, 3.43, 10.92], [9.87, 7.36, 3.86], [3.58, 3.73, 8.92], [3.62, 1.33, 6.32], [5.48, 7.78, 8.46], [10.08, 0.91, 10.85]], "O": [[0.01, 0.85, 6.62], [4.52, 0.08, 4.86], [7.32, 9.13, 5.12], [1.24, 7.61, 10.44], [9.75, 2.83, 0.95], [1.89, 9.35, 1.98], [4.46, 8.5, 3.27], [2.52, 10.63, 9.91], [10.67, 6.24, 8.37], [5.27, 0.79, 10.32], [8.03, 1.47, 10.34], [9.41, 0.21, 1.91], [10.14, 6.08, 5.41], [10.56, 3.02, 3.57], [4.71, 4.35, 7.25], [4.93, 8.24, 6.4], [10.58, 3.6, 6.4], [6.78, 2.01, 1.87], [7.85, 3.7, 4.07], [8.8, 4.44, 9.18], [10.87, 2.26, 9.2], [2.91, 3.1, 10.82], [10.25, 9.47, 4.16], [2.55, 3.57, 2.64], [7.7, 2.86, 7.05], [6.96, 9.64, 1.92], [5.26, 5.75, 4.39], [8.26, 0.31, 7.99], [6.77, 7.0, 9.9], [1.82, 4.86, 8.38], [10.79, 10.5, 9.46], [0.74, 4.88, 0.4], [4.98, 2.86, 4.56], [6.1, 3.62, 9.63], [2.45, 6.16, 5.52], [1.35, 0.46, 4.07], [6.42, 9.64, 8.18], [3.99, 0.68, 1.92], [9.49, 7.36, 10.48], [7.71, 5.09, 1.02], [9.5, 8.14, 1.94], [3.94, 5.55, 10.19], [2.2, 8.91, 4.74], [6.99, 6.44, 7.25], [3.06, 1.83, 8.31], [3.44, 7.97, 8.7], [0.95, 1.09, 0.98], [2.49, 3.0, 5.73], [6.08, 6.99, 1.61], [8.13, 0.9, 4.43], [0.77, 8.42, 7.09], [8.89, 8.65, 8.1], [7.91, 6.62, 3.88], [5.68, 1.14, 6.9], [5.08, 4.36, 1.68], [7.9, 9.84, 10.31], [3.38, 6.79, 1.78], [2.42, 10.63, 6.85], [0.58, 6.53, 2.86], [4.6, 8.79, 0.51]], "Si": [[4.71, 7.85, 1.82], [7.98, 9.87, 8.68]], "Zn": [[2.42, 6.46, 9.31], [9.45, 4.38, 4.9]]}}, "density": {"method": "The volume that VASP's r²SCAN+rVV10 gave after the learned potential's quench.", "known_error": "It was 4% from the measured density (root mean square) in 45 oxide glasses and dense films.", "g_per_cm3": 6.56}, "thermal_conductivity": {"method": "Calculated by the harmonic theory of Allen and Feldman, in r²SCAN+rVV10 without spin, by our plane-wave PAW DFT code. That relaxed the cell's atoms again at its volume, to 0.003 eV/Å, and found its force constants by perturbation theory, at 500 eV and Γ. They were interpolated to 4×4×4 wavevectors, with the long-ranged forces of the Born charges. A mode's diffusivity sums its couplings to the others by the heat flux, and we gave that sum's delta function a Gaussian's standard deviation of 1 meV, which is four spacings of the lower half of the modes. The modes have Bose–Einstein statistics, and the structure is frozen at every temperature. Anharmonicity, the long free paths of sound waves, any electrons' heat and a film's interfaces are left out.", "known_error": "It usually reads low, and it failed its check on films. For about 55 bulk oxide glasses at room temperature, it gave a median 0.8 of the measured value, and 0.65 to 1.1 for eight in ten. About a quarter of those were measured as diffusivities, which we multiplied by our own heat capacities. For 19 oxide and nitride films the median was 0.8 too, but that range was 0.5 to 1.6, and it predicted the changes between one laboratory's films no better than assuming none. In–Zn and In–Ga–Zn oxides read 0.45 to 0.75, and no oxide of Hf or Zr could be checked. Other temperatures are nearly unchecked, and the cold values can be much lower still, as Si₃N₄'s was at 100 K.", "cautions": ["Some of these results are doubtful; see the notes after them."], "at_300_k_w_per_m_k": 0.727, "along_x_y_and_z_at_300_k_w_per_m_k": [0.701, 0.731, 0.749], "by_temperature_w_per_m_k": {"100 K": 0.424, "150 K": 0.547, "200 K": 0.631, "250 K": 0.688, "300 K": 0.727, "400 K": 0.774, "500 K": 0.799, "600 K": 0.814}, "notes_on_the_results": {"cautions": ["In this cell, some interpolated modes away from Γ are imaginary, and are left out."]}}, "dielectric_response": {"method": "Perturbation theory in r²SCAN+rVV10 by our DFT code, on a shifted 2×2×2 mesh, with the ions' part from the harmonic modes at Γ. One soft mode can dominate that part in a cell.", "known_error": "These weren't themselves checked against measurements. In 356 oxide cells both constants were a median 2% above those of a method in VASP, whose static constant erred by about 25% against measured oxides. That one was 1.6 to 1.8 times too high for five of nine films with much La or Zr, and only 0.4 to 0.6 of the four highest measured constants, those of Nb₂O₅, SrTa₂O₆, LaLuO₃ and a bismuth borate.", "electronic_dielectric_constant": 4.36, "static_dielectric_constant": 16.6, "mean_born_charges_e": {"In": 3.23, "O": -2.12, "Si": 3.29, "Zn": 2.08}}, "notes_on_the_results": {"remarks": ["1 of the 6 melts showed Bragg peaks at first, and ended amorphous only when cooled again, faster."]}, "run_times": ["r²SCAN+rVV10 relaxation, perturbation theory with a field and Allen–Feldman sums in our DFT code (100 atoms): 668 s on 16 vCPUs (AMD EPYC)."]}